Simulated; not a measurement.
{"formula": "Ca2Cu2In", "space_group": "Immm", "property": "relaxed structure and formation energy", "method": {"name": "r²SCAN", "program": "dft", "known_error": "On alloys and other crystals with few anions or none in our tests, it missed measured formation enthalpies by 0.05 eV per atom and volumes by 1.5% on average. Its competing phases and elements may have used any of our builds. Put on one zero, their energies agreed within 0.13 meV per atom in nine of ten, but about one magnetic run in fifty ended in another state."}, "notes": ["A learned potential took the relaxation's first steps, and DFT finished it. No distortion of lower symmetry was looked for, except any that an order of spins or orbitals brings, so the crystal may be unstable against one.", "The hull is built from a list of measured and predicted phases of these elements, in the same method. Most of those were relaxed by a learned potential and then loosely by DFT, which in a few left the potential's cell as it was.", "In our tests the cohesive energies of 22 transition metals missed by 0.4 eV per atom on average, and a compound carries its elements' errors in proportion.", "The states at the Fermi level are averaged over about 0.1 eV.", "The formation energy is relative to fcc Ca, fcc Cu and tetragonal In.", "Our list of phases has no other structure of this formula, so none was compared."], "values": {"formation_energy_eV_per_atom": -0.295, "energy_above_hull_meV_per_atom": 22, "cohesive_energy_eV_per_atom": 3.17, "band_gap_eV": 0.0, "states_at_fermi_level_per_eV_per_atom": 0.37, "unenhanced_sommerfeld_coefficient_mJ_per_K2_per_mol_of_atoms": 0.87, "density_g_per_cm3": 4.8, "volume_Å3_per_atom": 22.29, "magnetic_order": "none", "dimensions_of_bonding": 3, "is_polar": false, "nearest_neighbours_Å": {"Cu–Cu": 2.47, "Cu–In": 2.72, "Ca–Cu": 3.08}, "neighbours": {"Ca": "6 Cu (4 at 3.08 and 2 at 3.12 Å), 4 In (2 at 3.39 and 2 at 3.44 Å) and 5 Ca (1 at 3.61 and 4 at 3.70 Å)", "Cu": "1 Cu at 2.47 Å, 2 In at 2.72 Å and 6 Ca (4 at 3.08 and 2 at 3.12 Å)", "In": "4 Cu at 2.72 Å and 8 Ca (4 at 3.39 and 4 at 3.44 Å) [icosahedron]"}, "lowest_mixture_of_other_formulas": [{"formula": "CaCu5", "space_group": "P6/mmm", "share_of_atoms": 0.48, "formation_energy_eV_per_atom": -0.115, "structure_is_from": "the Materials Project"}, {"formula": "Ca2In", "space_group": "Pnma", "share_of_atoms": 0.36, "formation_energy_eV_per_atom": -0.468, "structure_is_from": "the Materials Project"}, {"formula": "CaIn", "space_group": "I4/mmm", "share_of_atoms": 0.16, "formation_energy_eV_per_atom": -0.586, "structure_is_from": "the Materials Project"}], "energy_above_that_mixture_meV_per_atom": 22}, "structure": {"cell": {"a": 4.347, "b": 5.742, "c": 8.93}, "sites": [["Ca", "4i", 0, 0, 0.2981], ["Cu", "4g", 0, 0.285, 0], ["In", "2b", 0, 0.5, 0.5]], "relaxed_in": "r²SCAN", "before_relaxation": {"source": "a calculated one from the Open Quantum Materials Database", "space_group": "Immm", "cell": {"a": 4.452, "b": 5.774, "c": 8.897}, "sites": [["Ca", "4i", 0, 0, 0.2973], ["Cu", "4g", 0, 0.2839, 0], ["In", "2b", 0, 0.5, 0.5]]}}, "notes_on_the_results": {"notes": ["The relaxed crystal is itself among the listed phases, one built by analogy with a form of Ca₂Cu₂Ga.", "No lower state came from starting with parallel spins."]}, "run_times": {"relaxation_and_ground_state": ["The learned potential PET-MAD, first guess at the structure, which DFT may not use (5 atoms): 11 s on 4 vCPUs (AMD EPYC).", "r²SCAN single point, 5 runs (5 atoms): from 6 s (288 k-points, light settings) to 14 s (864 k-points) on 4 vCPUs (AMD EPYC), summing to 46 s.", "r²SCAN relaxation (5 atoms, 400 k-points, 7 steps): 16 s on 4 vCPUs (AMD EPYC).", "r²SCAN single point with band energies (5 atoms, 576 k-points, bands at 322 k-points): 7 s on 16 vCPUs (AMD EPYC).", "Together these used 6.7 vCPU-minutes."]}}